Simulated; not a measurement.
{"formula": "RbLiZn3O4", "space_group": "Cm", "property": "relaxed structure and formation energy", "method": {"name": "r²SCAN", "program": "dft", "known_error": "On oxides and halides in our tests, it missed measured formation enthalpies by 0.07 eV per atom and volumes by 1% on average. Its competing phases and elements may have used any of our builds. Put on one zero, their energies agreed within 0.13 meV per atom in nine of ten, but about one magnetic run in fifty ended in another state."}, "notes": ["A learned potential took the relaxation's first steps, and DFT finished it. No distortion of lower symmetry was looked for, except any that an order of spins or orbitals brings, so the crystal may be unstable against one.", "The hull is built from a list of measured and predicted phases of these elements, in the same method. Most of those were relaxed by a learned potential and then loosely by DFT, which in a few left the potential's cell as it was.", "A label such as Zn1 counts that element's sites, in the structure's order.", "The formation energy is relative to bcc Rb, bcc Li, hcp Zn and O₂ molecules.", "Our list of phases has no other structure of this formula, so none was compared.", "The gap of an oxide of Zn, Cd, In or tetravalent Sn in r²SCAN is often half the real one."], "values": {"formation_energy_eV_per_atom": -1.668, "energy_above_hull_meV_per_atom": 6, "cohesive_energy_eV_per_atom": 3.68, "band_gap_eV": 2.28, "gap_is_direct": true, "least_direct_gap_eV": 2.28, "density_g_per_cm3": 5.16, "volume_Å3_per_atom": 12.61, "magnetic_order": "none", "dimensions_of_bonding": 3, "is_polar": true, "nearest_neighbours_Å": {"Zn–O": 1.91, "Li–O": 1.93, "Rb–O": 2.9}, "neighbours": {"Rb": "8 O at 2.90 to 3.03 Å [RbO₈ cube; 2 more O at 3.64 to 3.73 Å]", "Li": "4 O (2 at 1.93, 1 at 1.97 and 1 at 2.26 Å) [LiO₄, with angles of 92, 111, 116 and 122°]", "Zn1 and Zn3": "4 O at 1.91 to 2.10 Å [ZnO₄, with angles of 92 to 119°]", "Zn2": "4 O (1 at 1.93, 2 at 1.95 and 1 at 2.25 Å) [ZnO₄, with angles of 89, 110, 118 and 120°]", "O1": "3 Zn (2 at 1.95 and 1 at 2.10 Å), 1 Li at 1.97 Å and 2 Rb at 2.90 Å", "O2": "3 Zn (1 at 1.93 and 2 at 1.98 Å), 1 Li at 2.26 Å and 2 Rb at 2.92 Å", "O3": "2 Zn at 1.91 and 1.99 Å, 2 Li at 1.93 Å and 2 Rb at 3.03 Å", "O4": "4 Zn (1 at 1.97, 2 at 2.00 and 1 at 2.25 Å) and 2 Rb at 2.97 Å"}, "shortest_distances_of_other_pairs_Å": {"Li–Zn": 2.73, "Zn–Zn": 2.92, "Rb–Li": 3.26, "Rb–Zn": 3.27, "Rb–Rb": 3.37, "Li–Li": 3.37}, "lowest_mixture_of_other_formulas": [{"formula": "RbLiZn2O3", "space_group": "P4_2/mnm", "share_of_atoms": 0.778, "formation_energy_eV_per_atom": -1.685, "structure_is_from": "the Materials Project"}, {"formula": "ZnO", "space_group": "P6_3mc", "share_of_atoms": 0.222, "formation_energy_eV_per_atom": -1.636, "structure_is_from": "the Materials Project"}], "energy_above_that_mixture_meV_per_atom": 6}, "structure": {"cell": {"a": 11.563, "b": 3.375, "c": 8.158, "beta": 134.51}, "sites": [["Rb", "2a", 0, 0, 0], ["Li", "2a", 0.1829, 0, 0.8057], ["Zn", "2a", 0.3829, 0, 0.5567], ["Zn", "2a", 0.6364, 0, 0.4643], ["Zn", "2a", 0.8072, 0, 0.1599], ["O", "2a", 0.238, 0, 0.6252], ["O", "2a", 0.4084, 0, 0.1867], ["O", "2a", 0.6108, 0, 0.8232], ["O", "2a", 0.7809, 0, 0.3742]], "relaxed_in": "r²SCAN", "before_relaxation": {"source": "a calculated one, made by putting other elements into a structure from the Materials Project or the Crystallography Open Database and relaxing it with the learned potential PET-OMat", "space_group": "Cm", "cell": {"a": 11.824, "b": 3.396, "c": 8.358, "beta": 134.64}, "sites": [["Rb", "2a", 0, 0, 0], ["Li", "2a", 0.1815, 0, 0.8051], ["Zn", "2a", 0.3843, 0, 0.5597], ["Zn", "2a", 0.6361, 0, 0.4646], ["Zn", "2a", 0.8083, 0, 0.1614], ["O", "2a", 0.2396, 0, 0.6282], ["O", "2a", 0.4104, 0, 0.1865], ["O", "2a", 0.6112, 0, 0.8258], ["O", "2a", 0.7828, 0, 0.3745]]}}, "notes_on_the_results": {"notes": ["Through its 4 O, Li shares edges with 2 Zn, and corners with 2 Li (Li–O–Li 122°) and 6 Zn. Through their 4 O, Zn1 and Zn2 each share edges with 2 Zn, and corners with 3 Li and 5 Zn (Zn–O–Zn 106 to 154°). Through its 4 O, Zn3 shares edges with 2 Li, and corners with 8 Zn (Zn–O–Zn 106 to 154°). That count leaves out Rb.", "No moments survive from a start with parallel spins.", "The band gap is direct, at Γ."]}, "run_times": {"relaxation_and_ground_state": ["r²SCAN single point, 2 runs (9 atoms): 12 s (81 k-points, spin-polarised) and 33 s (375 k-points) on 4 vCPUs (Intel Xeon).", "r²SCAN relaxation (9 atoms, 81 k-points, 5 steps): 7 s on 4 vCPUs (Intel Xeon 6975P-C).", "r²SCAN single point with band energies, 2 runs (9 atoms, 81 k-points): 5 s (bands at 5 k-points) and 24 s (bands at 168 k-points) on 4 vCPUs.", "Together these used 5.4 vCPU-minutes."]}}